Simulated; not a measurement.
{"formula": "C12H15N3O", "space_group": "P-1", "property": "refractive index and optical absorption", "method": {"name": "r²SCAN+rVV10 by independent particles, moved to HSE06's gap, without excitons, local fields, phonons or spin–orbit coupling", "program": "dft", "known_error": "In our tests on three crystals of molecules or rare-gas atoms the refractive index was 6 to 9% too high, partly because their relaxed cells are denser than the measured ones."}, "notes": ["The onsets rest on HSE06's gap, which is too narrow in such crystals, and leave out excitons, which lower a real edge and so take back much of that error, or reverse it. In our two tests, that gap lay 0.3 and 0.4 eV above the measured edge of absorption.", "Coordinates of k are in the reciprocal axes of the conventional cell.", "The remaining notes are on the crystal's structure and ground state.", "In a crystal of molecules, the gap in r²SCAN+rVV10 was typically 35 to 45% narrower than by G₀W₀ in our tests."], "values": {"refractive_index_at_long_wavelengths": 1.73, "electronic_permittivity": 2.98, "refractive_index_at_589_nm": 1.76, "refractive_index_at_589_nm_by_polarisation": {"at 39° from c": 1.7, "at 33° from b": 1.78, "at 36° from a": 1.8}, "birefringence_at_long_wavelengths": 0.094, "birefringence_at_589_nm": 0.098, "abbe_number": 28, "onset_of_direct_absorption_at_1_per_μm_eV": 4.46, "onset_above_band_gap_eV": 0.05, "onset_of_direct_absorption_at_10_per_μm_eV": 4.78, "direct_absorption_at_589_nm_per_μm": 0, "efficiency_of_an_ideal_solar_cell_0.5_μm_thick_by_direct_absorption_percent": 0.0}, "structure": {"cell": {"a": 5.931, "b": 6.56, "c": 14.028, "alpha": 96.96, "beta": 90.91, "gamma": 100.57}, "sites": [["C", "2i", -0.0138, 0.2232, 0.1229], ["C", "2i", 0.0561, 0.8658, 0.7927], ["C", "2i", 0.0508, 0.9129, 0.3318], ["C", "2i", 0.0761, 0.7967, 0.5652], ["C", "2i", 0.0785, 0.3141, 0.6921], ["C", "2i", 0.0967, 0.0209, 0.2427], ["C", "2i", 0.1826, 0.2043, 0.0716], ["C", "2i", 0.2262, 0.3049, 0.9815], ["C", "2i", 0.2928, 0.0007, 0.1919], ["C", "2i", 0.3214, 0.2922, 0.6721], ["C", "2i", 0.3356, 0.0923, 0.108], ["C", "2i", 0.5214, 0.4589, 0.7023], ["H", "2i", 0.0255, 0.4181, 0.6439], ["H", "2i", 0.0563, 0.3811, 0.7656], ["H", "2i", 0.1357, 0.6902, 0.9037], ["H", "2i", 0.0733, 0.2684, 0.9335], ["H", "2i", 0.2094, 0.8459, 0.7541], ["H", "2i", 0.2115, 0.9236, 0.3726], ["H", "2i", 0.224, 0.5694, 0.4956], ["H", "2i", 0.2708, 0.4752, 0.9982], ["H", "2i", 0.367, 0.2522, 0.9424], ["H", "2i", 0.3205, 0.5817, 0.3253], ["H", "2i", 0.4143, 0.8089, 0.5313], ["H", "2i", 0.4152, 0.9156, 0.2193], ["H", "2i", 0.4924, 0.0785, 0.071], ["H", "2i", 0.5, 0.6047, 0.6761], ["H", "2i", 0.4618, 0.5087, 0.2191], ["O", "2i", 0.1234, 0.305, 0.4388], ["N", "2i", 0.1165, 0.9997, 0.6076], ["N", "2i", 0.2571, 0.7185, 0.5305], ["N", "2i", 0.3364, 0.1167, 0.6231]], "relaxed_in": "r²SCAN+rVV10", "starting_structure": "a measured one from the Crystallography Open Database"}, "ground_state": {"method": "r²SCAN+rVV10", "program": "dft", "energy_above_hull_meV_per_atom": 154, "magnetic_order": "none"}, "notes_on_the_results": {"notes": ["Every transition is moved up by 0.94 eV, which makes the least direct gap 4.43 eV, as in HSE06. The band gap in HSE06 is 4.41 eV, and without phonons nothing is absorbed between the two.", "The transition across r²SCAN+rVV10's least direct gap, at the zone-boundary point k = (0, 0.5, 0), is forbidden or nearly so: its Kane energy 2|p|²/m is under 0.01 eV. The first transition at that point whose mean Kane energy is 1 eV or more lies 0.33 eV higher.", "Some polarisation reaches 1 per μm at 4.44 eV, and at 4.78 eV all of them do, a spread of 0.35 eV. The first polarisation lies at 33° from c and the last at 32° from a, 87° apart.", "Up to 11 eV, the mean ε₂, smoothed by 0.1 eV, has peaks of 4.0 at 5.6 eV, 3.8 at 6.4 eV and 1.4 at 8.4 eV.", "The remaining notes are on the crystal's structure and ground state.", "Its volume ends 8% smaller than in the measured structure from which it began. The calculation leaves out thermal and zero-point expansion."]}, "run_times": {"this_property": ["HSE06 single point with band energies (62 atoms, 12 k-points, bands at 7 k-points): 29 s on 16 vCPUs (AMD EPYC).", "r²SCAN+rVV10 single point with independent-particle optics (62 atoms, 32 k-points, 16-point k-mesh for the optics, 222 bands, k·p interpolation between the k-points): 47 s on 16 vCPUs (AMD EPYC).", "r²SCAN+rVV10 single point with independent-particle optics (62 atoms, 32 k-points, 1 k-point for the optics, 84 empty bands): 31 s on 16 vCPUs (AMD EPYC).", "Together these used 29 vCPU-minutes."]}}